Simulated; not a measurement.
{"formula": "Pd4PtCu", "space_group": "P2/m", "property": "plasma frequency and Fermi velocity", "method": {"name": "r²SCAN", "program": "The DFT code and BoltzTraP2 26.3.1", "known_error": "In our tests on 28 metals, its plasma frequencies missed the measured ones by 13% in the median and were mostly too high, most of all in the magnets Fe and FeSn, at 1.7 and 2.6 times the measured."}, "notes": ["BoltzTraP2 interpolated the bands from 13059 irreducible k-points. The sums over the Fermi surface are at 300 K, without spin–orbit coupling. The plasma frequency is Drude's, unscreened. All electrons are taken to have one mean free path λ, which isn't calculated. Correlations that make electrons heavier are left out.", "These are the figures of the magnetic order that is given, and can change much with that order."], "caution": "The crystal's structure or ground state is in some doubt; see the notes after the results.", "structure": {"cell": {"a": 4.74, "b": 2.747, "c": 6.676, "beta": 90.2}, "sites": [["Pd", "2m", 0.3347, 0, 0.3286], ["Pd", "2n", 0.1694, 0.5, 0.6716], ["Pt", "1a", 0, 0, 0], ["Cu", "1e", 0.5, 0.5, 0]], "relaxed_in": "r²SCAN", "starting_structure": "a calculated one from the Alexandria database"}, "values": {"plasma_frequency_eV": 5.32, "rms_fermi_velocity_1e5_m_per_s": 3.66, "resistivity_times_mean_free_path_1e-16_ohm_m2": 7.84, "lowest_plasma_frequency_eV": 4.29, "highest_plasma_frequency_eV": 5.87, "resistivity_times_mean_free_path_along_best_axis_1e-16_ohm_m2": 6.35, "resistivity_times_mean_free_path_along_worst_axis_1e-16_ohm_m2": 11.1, "spin_polarisation_of_current_percent": -1}, "ground_state": {"method": "r²SCAN", "program": "dft", "energy_above_hull_meV_per_atom": 13, "magnetic_order": "ferromagnetic", "kind_of_order_is_decided_in_this_method": false}, "notes_on_the_results": {"notes": ["The plasma frequency is 5.87 eV along b, 5.67 at 26° from the normal to the bc plane and 4.29 at 10° from [10−1], with a root mean square of 5.32.", "The resistivity times λ is 6.35 × 10⁻¹⁶ Ω m² along b, 7.40 at 26° from the normal to the bc plane and 11.1 at 9° from [10−1], with a harmonic mean of 7.84.", "The mean plasma frequency is 3.74 eV for the majority spin and 3.79 eV for the minority spin, which add in squares. In these sums the two spins have 0.47 and 0.71 states per eV and atom, with root-mean-square velocities of 4.06 and 3.36 × 10⁵ m/s. With one relaxation time, the current's spin polarisation is 1%, in favour of the minority spin.", "The remaining notes are on the crystal's structure and ground state.", "The magnetic order is undecided, since the lowest states are too close to rank with confidence. DFT often gives a metal weak moments that the real one lacks, so this one's may not be real.", "Spin–orbit coupling takes the ground state's largest spin moment from 0.24 to 0.16 μB."]}, "run_times": {"this_property": ["r²SCAN single point with band energies, 40 runs (6 atoms, 972 k-points, spin-polarised): from 17 s (bands at 302 k-points) to 31 s (bands at 320 k-points) on 16 vCPUs (AMD EPYC), summing to 16 min.", "BoltzTraP2, band interpolation and Boltzmann transport, 3 runs (6 atoms): from 39 s (25 bands, 233 irreducible k-points) to 72 s (25 bands, 1,638 irreducible k-points) on 4 vCPUs (AMD EPYC), summing to 2.5 min.", "BoltzTraP2, band interpolation and Boltzmann transport, 2 runs (6 atoms, 26 bands): 85 s (4,654 irreducible k-points) and 9.5 min (13,059 irreducible k-points) on 32 vCPUs (AMD EPYC).", "Together these used 10 vCPU-hours."]}}